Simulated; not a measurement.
{"material": "amorphous SiO₂/largely crystalline HfO₂ with an oxide layer of 75% Rb and 25% Nb", "family": "dipole layers between amorphous silica and largely crystalline hafnia", "design": {"dopant": "Nb", "codopant": "Rb", "share": 75}, "added_cations_1e14_per_cm2": {"Nb": 1.81, "Rb": 5.44}, "method": "Learned potentials made this structure. NEP89 quenched the two films, and PET-MAD relaxed them, and then, with every mass set to 25 u, melted the middle of the stack at 5000 K, held it at 3200 K for 4.5 ps, cooled it to 1400 K in 9 ps and then to 100 K, and relaxed it. r²SCAN at 500 eV (PAW, Γ point, dipole correction) then relaxed it for up to 12 steps, towards 0.12 eV/Å. Atoms tagged 0 stayed where the potentials put them, and those tagged 2 moved as one body. The undoped stacks' and crystalline oxides' values were calculated beforehand in the DFT code, with the same PAW files. A threshold shift is the vacuum step of a blank, which is the same stack with a layer of HfO₂, less this stack's.", "check_against_measurements": "This method missed its check: for six elements, differences between mean shifts were 0.32 V off, where 0.25 was allowed and predicting no change gives 0.44. That supports a large change's direction, and not its size. The other quantities are unchecked. No measured shift was compared for Nb. No measured shift was compared for Rb.", "limits": "There is no silicon channel, gate metal or fixed charge, and the layer was put at the interface by hand. The potentials have no explicit long-range electrostatics. PET-MAD's energies favour large dipoles more than r²SCAN's do, so it probably exaggerates differences between layers. The slab's free faces can set its gap. The melt's height is fixed by an assumed volume for each oxide, which the added thickness mostly repeats.", "note": "This is one small glass. Its step scatters from glass to glass by 0.6 to 1.2 V, depending on the layer, so only the mean of many is a prediction. A state's shares are as the DFT code divides it among the atoms, and another division would give other shares.", "zero_of_the_shifts": "The blank only adds HfO₂ to HfO₂, which should shift nothing, yet its vacuum step lies 0.26 ± 0.05 V from that of the stack with no layer, for an unknown cause. So the zero of these shifts is unsure by about that much, and those from the blank were mostly more negative than the measured ones.", "threshold_shift_of_all_cells_V": {"mean": -1.664, "standard_error": 0.115, "cells": 126, "mean_from_the_stack_with_no_layer": -1.396}, "r2SCAN": {"vacuum_step_hafnia_less_silica_eV": -1.142, "slab_gap_eV": 2.483, "highest_filled_state_shares": {"O": 0.93, "Si": 0.06, "Hf": 0.0, "Rb": 0.01, "Nb": 0.0}, "lowest_empty_state_shares": {"O": 0.32, "Si": 0.01, "Hf": 0.05, "Rb": 0.0, "Nb": 0.61}, "threshold_shift_V": -0.634, "largest_force_left_eV_per_angstrom": 0.069, "dopants": {"Nb": {"effective_coordination_number": 5.27, "oxygen_bond_angstrom": 1.959, "share_of_its_oxygens_on_Si": 0.18, "share_of_its_oxygens_on_Hf": 0.82}, "Rb": {"effective_coordination_number": 6.26, "oxygen_bond_angstrom": 2.936, "share_of_its_oxygens_on_Si": 0.73, "share_of_its_oxygens_on_Hf": 0.39}}, "Si_O_Si_bridges": 43, "oxygens_on_one_Si": 10, "O_O_bonds": 0}, "structure_from_the_learned_potentials": {"cell_angstrom": [10.5, 10.5, 30.0], "elements": "O O Si O Si Si Si O O O O Si O O O O O O O Si O Si O Si O Si Si O O Si O Si O O O O O Si O O Si O Si Si O O Si O O O O Si Si O O O Si O Si O O O O O O O O Si O Si Si O O O O O Hf O O Hf Hf Hf O O Hf O O O O O Hf O O Hf Hf Hf Hf O O O O O Hf O Hf O O O Hf O O O O O O O Hf Hf Hf Hf Hf O Hf Hf O O O O O O Hf O O Hf O O O Hf O O Hf O O O O Rb Rb Rb Rb O O O Rb O O Nb Nb Rb O O", "tags": "1010111001001001011010101001001001000011101110100000010011100111011000101121211111112112222112121211112112212112222211111121211111112111122111111111111111111111", "positions_angstrom": [[3.565, 1.57, 10.346], [4.858, 1.587, 7.847], [5.1, 6.978, 9.738], [4.294, 5.002, 6.926], [10.297, 0.426, 13.959], [4.112, 2.196, 11.82], [4.72, 5.919, 15.423], [9.667, 4.363, 6.33], [8.791, 8.791, 8.473], [9.779, 0.331, 12.395], [9.619, 6.216, 7.993], [8.195, 3.984, 6.951], [4.677, 6.262, 11.118], [8.882, 0.385, 5.379], [7.023, 5.058, 6.595], [0.082, 3.513, 10.048], [2.601, 3.229, 6.114], [4.197, 10.427, 14.088], [8.369, 2.386, 11.035], [2.325, 1.642, 6.215], [5.325, 4.239, 18.541], [7.65, 1.052, 6.225], [4.961, 5.58, 13.806], [9.894, 7.629, 8.73], [5.948, 9.142, 12.717], [5.708, 5.776, 7.182], [1.197, 8.036, 6.454], [9.731, 6.276, 12.857], [0.794, 8.129, 8.051], [0.125, 5.529, 6.9], [2.594, 5.524, 12.622], [8.999, 10.402, 8.479], [2.305, 1.253, 7.818], [4.536, 3.758, 11.837], [0.942, 1.291, 5.472], [7.701, 0.554, 7.777], [5.988, 5.991, 8.77], [3.509, 1.893, 8.725], [7.804, 7.574, 11.66], [7.526, 10.256, 11.084], [4.1, 5.301, 12.36], [0.524, 9.231, 5.601], [6.82, 8.815, 11.377], [5.666, 0.128, 13.363], [9.799, 9.706, 14.948], [8.339, 3.732, 8.548], [2.907, 0.904, 14.302], [3.242, 3.494, 8.734], [4.696, 9.592, 7.291], [5.389, 7.23, 6.521], [7.774, 2.646, 6.172], [4.857, 0.524, 6.59], [4.173, 8.086, 7.198], [8.494, 5.083, 10.816], [3.883, 7.493, 8.692], [3.593, 0.827, 5.606], [9.046, 3.698, 10.046], [3.904, 7.281, 15.757], [9.066, 6.5, 11.455], [1.544, 5.079, 7.56], [6.196, 0.616, 5.691], [9.627, 1.781, 14.51], [3.035, 2.007, 13.054], [10.017, 7.333, 10.321], [0.556, 6.672, 5.833], [9.604, 0.402, 9.874], [1.44, 0.267, 13.911], [10.387, 0.167, 5.959], [2.803, 8.039, 6.338], [2.924, 4.26, 7.329], [8.767, 0.811, 11.198], [10.269, 0.291, 7.569], [4.997, 2.806, 21.356], [8.466, 1.087, 21.815], [6.056, 4.559, 22.797], [7.488, 9.93, 20.144], [1.781, 6.305, 23.774], [4.974, 6.319, 21.361], [2.906, 1.326, 15.86], [1.386, 6.375, 20.107], [6.464, 6.093, 18.213], [3.356, 0.962, 17.845], [5.271, 1.413, 18.169], [8.437, 8.051, 21.752], [9.466, 1.057, 23.552], [7.553, 2.803, 20.123], [7.075, 9.841, 16.471], [6.054, 1.058, 22.805], [8.252, 2.806, 23.899], [3.111, 8.057, 23.736], [6.944, 6.311, 22.179], [2.035, 6.085, 18.13], [7.454, 6.133, 20.176], [1.781, 9.802, 23.778], [4.003, 8.055, 21.839], [6.945, 2.808, 22.18], [1.499, 2.816, 20.083], [8.25, 6.301, 23.895], [7.019, 8.001, 18.502], [7.311, 2.671, 16.208], [1.802, 10.024, 18.158], [0.41, 8.082, 20.608], [9.468, 4.557, 23.539], [6.932, 0.656, 14.175], [8.157, 0.925, 15.87], [3.107, 1.055, 23.725], [0.03, 2.799, 22.836], [3.027, 1.036, 19.942], [6.944, 9.809, 22.183], [8.458, 4.504, 21.829], [2.503, 6.366, 21.908], [8.25, 9.803, 23.905], [0.029, 6.304, 22.838], [0.028, 9.803, 22.847], [6.054, 8.059, 22.806], [0.741, 4.552, 24.612], [4.064, 4.56, 21.911], [4.04, 1.055, 21.861], [6.384, 9.962, 18.25], [9.042, 4.562, 19.87], [6.784, 2.842, 18.108], [2.462, 2.955, 18.179], [9.466, 8.057, 23.548], [8.898, 8.048, 19.644], [3.109, 4.559, 23.724], [4.376, 9.574, 17.771], [7.827, 1.054, 18.174], [2.541, 9.798, 21.921], [9.903, 6.294, 19.273], [3.821, 4.734, 16.21], [3.135, 7.983, 17.536], [4.993, 9.801, 21.292], [0.741, 1.057, 24.621], [9.061, 1.104, 19.844], [2.867, 8.095, 19.857], [6.178, 5.949, 16.173], [0.564, 4.551, 20.629], [1.78, 2.804, 23.772], [0.74, 8.051, 24.619], [10.022, 2.84, 19.158], [1.416, 9.788, 20.162], [3.054, 4.616, 20.067], [0.536, 1.095, 20.64], [2.533, 2.792, 21.904], [9.941, 9.84, 19.203], [0.65, 3.797, 12.622], [7.872, 7.681, 14.715], [0.158, 3.558, 16.474], [1.49, 7.614, 13.769], [9.422, 8.188, 17.46], [1.537, 8.423, 16.337], [5.855, 8.37, 10.144], [1.758, 9.643, 10.334], [4.481, 6.527, 18.285], [5.379, 1.265, 12.197], [3.492, 4.734, 18.123], [0.086, 9.486, 16.981], [7.241, 3.632, 13.419], [10.017, 0.778, 16.923], [7.93, 4.604, 18.105]]}, "structure_after_r2SCAN": {"cell_angstrom": [10.5, 10.5, 30.0], "elements": "O O Si O Si Si Si O O O O Si O O O O O O O Si O Si O Si O Si Si O O Si O Si O O O O O Si O O Si O Si Si O O Si O O O O Si Si O O O Si O Si O O O O O O O O Si O Si Si O O O O O Hf O O Hf Hf Hf O O Hf O O O O O Hf O O Hf Hf Hf Hf O O O O O Hf O Hf O O O Hf O O O O O O O Hf Hf Hf Hf Hf O Hf Hf O O O O O O Hf O O Hf O O O Hf O O Hf O O O O Rb Rb Rb Rb O O O Rb O O Nb Nb Rb O O", "tags": "1010111001001001011010101001001001000011101110100000010011100111011000101121211111112112222112121211112112212112222211111121211111112111122111111111111111111111", "positions_angstrom": [[3.495, 1.54, 10.312], [4.858, 1.587, 7.847], [5.108, 7.007, 9.693], [4.294, 5.002, 6.926], [10.222, 0.489, 13.819], [4.039, 2.257, 11.718], [4.501, 5.982, 15.189], [9.667, 4.363, 6.33], [8.791, 8.791, 8.473], [9.71, 0.359, 12.278], [9.619, 6.216, 7.993], [8.195, 3.984, 6.951], [4.661, 6.329, 11.062], [8.882, 0.385, 5.379], [7.023, 5.058, 6.595], [0.055, 3.526, 10.08], [2.601, 3.229, 6.114], [4.125, 10.508, 13.948], [8.286, 2.452, 10.996], [2.325, 1.642, 6.215], [5.048, 4.278, 18.235], [7.65, 1.052, 6.225], [4.817, 5.613, 13.614], [9.894, 7.629, 8.73], [5.838, 9.193, 12.567], [5.708, 5.776, 7.182], [1.197, 8.036, 6.454], [9.649, 6.3, 12.852], [0.794, 8.129, 8.051], [0.125, 5.529, 6.9], [2.465, 5.565, 12.392], [8.999, 10.402, 8.479], [2.305, 1.253, 7.818], [4.442, 3.811, 11.664], [0.942, 1.291, 5.472], [7.701, 0.554, 7.777], [5.988, 5.991, 8.77], [3.509, 1.893, 8.725], [7.778, 7.64, 11.61], [7.464, 10.311, 10.977], [3.979, 5.341, 12.188], [0.524, 9.231, 5.601], [6.786, 8.864, 11.281], [5.591, 0.186, 13.206], [9.667, 9.762, 14.753], [8.339, 3.732, 8.548], [2.81, 0.961, 14.128], [3.242, 3.494, 8.734], [4.696, 9.592, 7.291], [5.389, 7.23, 6.521], [7.774, 2.646, 6.172], [4.857, 0.524, 6.59], [4.173, 8.086, 7.198], [8.463, 5.138, 10.772], [3.883, 7.493, 8.692], [3.593, 0.827, 5.606], [9.022, 3.734, 10.041], [3.685, 7.349, 15.484], [9.026, 6.542, 11.433], [1.544, 5.079, 7.56], [6.196, 0.616, 5.691], [9.57, 1.855, 14.353], [2.946, 2.084, 12.924], [10.012, 7.352, 10.324], [0.556, 6.672, 5.833], [9.563, 0.498, 9.837], [1.362, 0.282, 13.732], [10.387, 0.167, 5.959], [2.803, 8.039, 6.338], [2.924, 4.26, 7.329], [8.681, 0.883, 11.133], [10.269, 0.291, 7.569], [4.714, 2.875, 21.03], [8.18, 1.156, 21.496], [5.763, 4.628, 22.473], [7.207, 10.028, 19.821], [1.488, 6.374, 23.449], [4.699, 6.386, 21.019], [2.744, 1.428, 15.652], [1.12, 6.414, 19.792], [6.179, 6.151, 17.961], [3.131, 1.002, 17.607], [5.039, 1.469, 17.868], [8.14, 8.128, 21.428], [9.173, 1.125, 23.227], [7.28, 2.866, 19.805], [6.878, 9.913, 16.175], [5.762, 1.127, 22.48], [7.959, 2.875, 23.574], [2.818, 8.126, 23.411], [6.651, 6.38, 21.854], [1.765, 6.118, 17.81], [7.198, 6.195, 19.871], [1.488, 9.871, 23.453], [3.722, 8.12, 21.526], [6.652, 2.876, 21.855], [1.218, 2.878, 19.772], [7.957, 6.37, 23.57], [6.746, 8.062, 18.206], [7.111, 2.746, 15.909], [1.573, 10.057, 17.881], [0.145, 8.12, 20.309], [9.175, 4.626, 23.214], [6.911, 0.706, 13.924], [8.012, 1.006, 15.659], [2.814, 1.123, 23.4], [-0.263, 2.867, 22.511], [2.756, 1.11, 19.655], [6.652, 9.877, 21.858], [8.159, 4.568, 21.515], [2.231, 6.427, 21.591], [7.957, 9.871, 23.58], [-0.264, 6.373, 22.514], [-0.264, 9.871, 22.522], [5.761, 8.127, 22.481], [0.448, 4.62, 24.287], [3.776, 4.63, 21.596], [3.758, 1.126, 21.555], [6.141, 10.025, 17.929], [8.773, 4.614, 19.571], [6.532, 2.912, 17.794], [2.192, 3.016, 17.881], [9.174, 8.126, 23.223], [8.639, 8.084, 19.316], [2.816, 4.627, 23.399], [4.141, 9.627, 17.49], [7.597, 1.136, 17.85], [2.265, 9.859, 21.608], [9.646, 6.335, 18.963], [3.575, 4.792, 15.912], [2.896, 8.036, 17.266], [4.707, 9.867, 20.965], [0.448, 1.126, 24.296], [8.801, 1.16, 19.532], [2.596, 8.142, 19.543], [5.952, 6.011, 15.941], [0.282, 4.607, 20.345], [1.487, 2.872, 23.447], [0.447, 8.12, 24.294], [9.756, 2.907, 18.85], [1.136, 9.834, 19.874], [2.766, 4.681, 19.758], [0.262, 1.154, 20.334], [2.253, 2.863, 21.588], [9.678, 9.879, 18.927], [0.586, 3.829, 12.619], [7.734, 7.71, 14.579], [-0.215, 3.876, 16.209], [1.44, 7.719, 13.486], [9.166, 8.221, 17.186], [1.285, 8.424, 16.089], [5.881, 8.4, 10.025], [1.593, 9.888, 10.316], [4.203, 6.566, 18.011], [5.316, 1.352, 12.08], [3.217, 4.763, 17.812], [-0.136, 9.52, 16.741], [7.092, 3.77, 13.245], [9.858, 0.832, 16.728], [7.663, 4.671, 17.81]]}, "run_times": ["melt and quench of 2 cells with the learned potential PET-MAD, 64 runs (160 atoms): 2,134 to 6,205 s each on 4 vCPUs (AMD EPYC, Intel Xeon).", "r²SCAN relaxation, 126 runs (160 atoms): 122 to 906 s each on 16 vCPUs (AMD EPYC, Intel Xeon).", "HSE06 single point, 4 runs (160 atoms): 405 to 897 s each on 16 vCPUs (AMD EPYC, Intel Xeon)."]}